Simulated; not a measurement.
{"formula": "Fe4Al13", "space_group": "C2/m", "property": "relaxed structure and formation energy", "method": {"name": "r²SCAN", "program": "dft", "known_error": "On magnetic metals in our tests, it missed measured formation enthalpies by 0.08 eV per atom and volumes by 2% on average. Its competing phases and elements may have used one too. Put on one zero, their energies agreed within 0.13 meV per atom in nine of ten, but about one magnetic run in fifty ended in another state."}, "notes": ["A learned potential took the relaxation's first steps, and DFT finished it. No distortion of lower symmetry was looked for, except any that an order of spins or orbitals brings, so the crystal may be unstable against one.", "The hull is built from a list of measured and predicted phases of these elements, in the same method. Most of those were relaxed by a learned potential and then loosely by DFT, which in a few left the potential's cell as it was.", "In our tests the cohesive energies of 22 transition metals missed by 0.4 eV per atom on average, and a compound carries its elements' errors in proportion.", "The states at the Fermi level are averaged over about 0.1 eV.", "A label such as Fe1 counts that element's sites, in the structure's order.", "The formation energy is relative to ferromagnetic bcc Fe and fcc Al.", "The relaxed crystal is itself among the listed phases, one from the Materials Project.", "r²SCAN puts the magnetic metals Cr, Fe and Co too low in energy beside many of their compounds, so one that has been made can seem unstable, most of all where that element is among its competing phases. In our tests, the formation energies of CoSb, Co₂P, Zr₂Co, HfCo₂, FeGe, FeSi and Cr₃Si lay about 0.1 to 0.2 eV per atom above measured ones, but those of Pt's alloys with Cr or Fe (CrPt₃, FePt, FePt₃ and Fe₃Pt) lay about as far below.", "r²SCAN can give a metal moments that are too large, or that the real one lacks, and can choose the wrong order."], "caution": "Some of these results are doubtful; see the notes after them.", "values": {"formation_energy_eV_per_atom": -0.221, "energy_above_hull_meV_per_atom": 0, "cohesive_energy_eV_per_atom": 4.07, "band_gap_eV": 0.0, "states_at_fermi_level_per_eV_per_atom": 0.21, "unenhanced_sommerfeld_coefficient_mJ_per_K2_per_mol_of_atoms": 0.49, "density_g_per_cm3": 3.98, "volume_Å3_per_atom": 14.09, "magnetic_order": "antiferromagnetic", "kind_of_order_is_decided_in_this_method": false, "net_moment_μB_per_formula_unit": 0.0, "dimensions_of_bonding": 3, "is_polar": false, "nearest_neighbours_Å": {"Fe–Al": 2.36}, "neighbours": {"Fe1 and Fe3": "10 Al at 2.41 to 2.75 Å and 1 Fe at 2.87 to 2.89 Å", "Fe2": "10 Al at 2.42 to 2.67 Å", "Fe4": "11 Al at 2.45 to 2.80 Å", "Fe5": "9 Al at 2.36 to 2.59 Å", "Al1": "2 Fe at 2.44 Å and 10 Al (4 at 2.69, 4 at 2.78 and 2 at 3.16 Å) [distorted cuboctahedron]", "Al2": "4 Fe (2 at 2.46 and 2 at 2.47 Å) and 8 Al (4 at 2.76, 2 at 2.86 and 2 at 2.87 Å)", "Al3": "3 Fe (2 at 2.44 and 1 at 2.54 Å) and 7 Al at 2.54 to 2.86 Å", "Al4": "2 Fe at 2.36 Å (175° apart) and 11 Al at 2.89 to 3.16 Å", "Al5": "4 Fe (2 at 2.46, 1 at 2.61 and 1 at 2.67 Å) and 7 Al at 2.54 to 2.76 Å", "Al6 and Al7": "2 Fe at 2.41 to 2.52 Å and 10 Al at 2.64 to 2.95 Å", "Al8": "4 Fe (1 at 2.46, 2 at 2.48 and 1 at 2.79 Å) and 7 Al at 2.50 to 2.64 Å", "Al9": "4 Fe (1 at 2.49, 2 at 2.59 and 1 at 2.61 Å) and 7 Al at 2.50 to 2.73 Å", "Al10": "3 Fe (1 at 2.43, 1 at 2.50 and 1 at 2.61 Å) and 7 Al at 2.51 to 2.87 Å", "Al11": "3 Fe (1 at 2.42, 1 at 2.52 and 1 at 2.58 Å) and 9 Al at 2.64 to 3.08 Å", "Al12, Al14 and Al15": "3 Fe at 2.45 to 2.75 Å and 9 Al at 2.61 to 3.10 Å", "Al13": "3 Fe (1 at 2.43, 1 at 2.45 and 1 at 2.80 Å) and 9 Al at 2.61 to 3.07 Å"}, "lowest_mixture_of_other_formulas": [{"formula": "Fe3Al10", "space_group": "P6_3/mmc", "share_of_atoms": 0.956, "formation_energy_eV_per_atom": -0.209, "structure_is_by_analogy": true}, {"formula": "FeAl2", "space_group": "I4/mmm", "share_of_atoms": 0.044, "formation_energy_eV_per_atom": -0.251, "structure_is_by_analogy": true}], "energy_above_that_mixture_meV_per_atom": -10}, "measured": ["Measured: density 3.8415 g/cm³ (monoclinic, single crystal, X-ray).", "Measured: density 3.847 g/cm³ (monoclinic, single crystal)."], "structure": {"cell": {"a": 15.318, "b": 8, "c": 12.318, "beta": 107.78}, "sites": [["Fe", "4i", 0.0967, 0, 0.5144], ["Fe", "4i", 0.098, 0, 0.8764], ["Fe", "4i", 0.4091, 0, 0.512], ["Fe", "4i", 0.4153, 0, 0.118], ["Fe", "8j", 0.1805, 0.2942, 0.2233], ["Al", "2a", 0, 0, 0], ["Al", "4h", 0, 0.251, 0.5], ["Al", "4i", 0.0207, 0, 0.671], ["Al", "4i", 0.1743, 0, 0.2186], ["Al", "4i", 0.1945, 0, 0.7287], ["Al", "4i", 0.2599, 0, 0.5441], ["Al", "4i", 0.2629, 0, 0.9637], ["Al", "4i", 0.415, 0, 0.7135], ["Al", "4i", 0.4259, 0, 0.9202], ["Al", "4i", 0.4338, 0, 0.3265], ["Al", "8j", 0.0072, 0.2342, 0.1688], ["Al", "8j", 0.1318, 0.2134, 0.3907], ["Al", "8j", 0.1376, 0.2185, 0.0225], ["Al", "8j", 0.1779, 0.2794, 0.8352], ["Al", "8j", 0.1854, 0.2828, 0.6113]], "relaxed_in": "r²SCAN", "before_relaxation": {"source": "a calculated one from the Materials Project", "space_group": "C2/m", "cell": {"a": 15.302, "b": 7.987, "c": 12.301, "beta": 107.75}, "sites": [["Fe", "4i", 0.0967, 0, 0.5145], ["Fe", "4i", 0.0979, 0, 0.8763], ["Fe", "4i", 0.4092, 0, 0.5121], ["Fe", "4i", 0.4154, 0, 0.118], ["Fe", "8j", 0.1806, 0.2944, 0.2231], ["Al", "2a", 0, 0, 0], ["Al", "4h", 0, 0.251, 0.5], ["Al", "4i", 0.0206, 0, 0.6709], ["Al", "4i", 0.1748, 0, 0.2184], ["Al", "4i", 0.1942, 0, 0.7283], ["Al", "4i", 0.2599, 0, 0.544], ["Al", "4i", 0.263, 0, 0.9627], ["Al", "4i", 0.4147, 0, 0.7135], ["Al", "4i", 0.426, 0, 0.9202], ["Al", "4i", 0.434, 0, 0.3266], ["Al", "8j", 0.0072, 0.2342, 0.1689], ["Al", "8j", 0.1318, 0.2133, 0.3906], ["Al", "8j", 0.1376, 0.2186, 0.0223], ["Al", "8j", 0.1778, 0.2797, 0.8352], ["Al", "8j", 0.1853, 0.2827, 0.6111]]}}, "notes_on_the_results": {"notes": ["Another structure of this formula, in space group C2/m too but with its atoms arranged differently, lies 27 meV per atom above the crystal.", "The magnetic order is undecided, since the lowest states are too close to rank with confidence."]}, "run_times": {"relaxation_and_ground_state": ["The learned potential PET-OMat, first guess at the structure, which DFT may not use (51 atoms): 12 s on 4 vCPUs (AMD EPYC).", "r²SCAN single point, 12 runs: from 21 s (51 atoms, 72 k-points, light settings) to 2.8 min (51 atoms, 144 k-points, spin-polarised) on 16 vCPUs, summing to 17 min.", "r²SCAN relaxation, 2 runs (51 atoms, spin-polarised): 1.7 min (72 k-points, 5 steps) and 2.1 min (64 k-points, 7 steps) on 16 vCPUs (AMD EPYC).", "r²SCAN single point, with its SCF unconverged (51 atoms, 72 k-points, spin-polarised, light settings): 19 min on 16 vCPUs (AMD EPYC).", "r²SCAN single point, 5 runs (51 atoms, 72 k-points, spin-polarised, light settings): 6.8 to 11 min each on 32 vCPUs, summing to 44 min.", "r²SCAN single point, 12 runs (spin-polarised, light settings): from 2.8 min to 20 min (both of those: 51 atoms, 72 k-points) on 16 vCPUs, summing to 2.2 h.", "r²SCAN single point with band energies (102 atoms, 80 k-points, bands at 89 k-points, spin-polarised): 6.7 min on 16 vCPUs (AMD EPYC).", "Together these used 72 vCPU-hours."]}}